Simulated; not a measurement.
{"formula": "CuAl2", "space_group": "I4/mcm", "property": "dilute substitutional solute", "of": {"solute": "As"}, "method": {"name": "r²SCAN supercell, relaxed in a fixed cell and corrected for its strain", "program": "dft", "known_error": "In pure non-magnetic metals, plain r²SCAN missed 22 measured heats of solution by 0.13 eV on average and up to 0.5, 32 changes of volume by 0.6 Å³ and up to 3.8, with transition metals' the worst, and 18 bindings with a vacancy by 0.07 eV and up to 0.2, and all three heats at saturation were 0.3 to 0.7 eV too high; no compound was checked."}, "notes": ["One atom of As took the place of one of Al or Cu in a supercell of 48 atoms that repeats every 9.6 Å, and the atoms were relaxed in the fixed cell. Each of two unlike sites was calculated.", "No site between the atoms was calculated. Each relaxation kept its starting symmetry, so a lower form with less would have been missed. Zero-point motion and the entropy of vibrations are left out.", "In a compound the vacancy that binds most strongly may be a rare one, and the commonest may bind much less, or be repelled.", "The remaining notes are on the crystal's structure and ground state.", "A real form can lie above another if it is made at high pressure or temperature. DFT can also misrank two forms, as r²SCAN puts rutile above anatase, and hcp Co above bcc."], "values": {"replaces": "Al", "heat_of_solution_from_its_element_eV": 0.49, "chemical_potential_of_the_replaced_atom_for_that_heat_from_its_element_eV": 0.0, "heat_of_solution_at_saturation_eV": 1.74, "change_of_volume_Å3_per_solute_atom": 2.7, "strongest_binding_with_a_neighbouring_vacancy_eV": 0.31, "that_vacancy_is_of": "Cu"}, "structure": {"cell": {"a": 5.997, "c": 4.805}, "sites": [["Cu", "4a", 0, 0, 0.25], ["Al", "8h", 0.1594, 0.6594, 0]], "relaxed_in": "r²SCAN", "starting_structure": "a measured one from the Crystallography Open Database"}, "ground_state": {"method": "r²SCAN", "program": "dft", "energy_above_hull_meV_per_atom": 52, "magnetic_order": "none"}, "notes_on_the_results": {"notes": ["Its heat of solution on Al is 0.49 eV, counted from black As (space group Cmce, not its usual form). That is for the growth of the host that favours the solute most, with a chemical potential, counted from the element at 0 K, of 0.00 eV for Al, in equilibrium with solid Cu₂Al₃ from the Materials Project. It would be 1.00 eV on Cu, in the growth that favours each. At saturation the heat on Al is 1.74 eV, with chemical potentials, counted from the elements at 0 K, of −1.25 eV for As and 0.00 eV for Al, in equilibrium with solid Cu₂Al₃ from the Materials Project and solid AlAs from the Materials Project. The higher that is, the less dissolves.", "Relaxing moves the nearest atoms: 4 Cu by under 0.01 Å on average; 3 Al by under 0.01 Å on average. By the cell's stress and the host's bulk modulus, each atom of As would swell the crystal by 2.7 Å³, or 19% of a mean atom's volume. No moment was put on the solute.", "Its binding energy with a vacancy of Cu at 2.56 Å is 0.31 eV, so they attract. There the As moves 0.13 Å towards the empty site. With other neighbours it is 0.22 eV for Al at 2.85 Å, 0.15 eV for Al at 3.19 Å, 0.14 eV for Al at 3.19 Å and 0.13 eV for Al at 3.07 Å, and no more for the rest. Each is counted from the solute and the vacancy in cells of their own, with every cell corrected for its strain.", "The remaining notes are on the crystal's structure and ground state.", "The crystal lies 52 meV per atom above another structure of this formula, one from the Materials Project in space group Fm-3m."]}, "run_times": {"this_property": ["Choice of a supercell: 2 s on 16 vCPUs (Intel Xeon).", "r²SCAN single point, 3 runs (6 atoms, 12×12×12 k-mesh): 9 to 13 s each on 4 vCPUs, summing to 32 s.", "r²SCAN single point, 20 runs: from 26 s (47 atoms, 3×3×3 k-mesh, spin-polarised) to 3.1 min (47 atoms, 6×6×6 k-mesh) on 16 vCPUs (AMD EPYC), summing to 25 min.", "r²SCAN relaxation in a fixed cell, 20 runs (3×3×3 k-mesh): from 16 s (48 atoms, 4 steps) to 49 s (48 atoms, 5 steps) on 16 vCPUs, summing to 9.3 min.", "Together these used 9.2 vCPU-hours.", "Its runs, timed or not, include those on the perfect crystal, but not any shared ones behind its elements' energies and its competing phases."]}}